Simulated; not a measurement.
{"formula": "IrSb3", "space_group": "Im-3", "property": "the gap and the moments in a hybrid functional", "method": {"name": "a hybrid functional, starting from the crystal as relaxed in r²SCAN", "program": "dft", "settings": {"hybrid": "B3LYP"}, "run_in": "B3LYP", "as_run": ["The DFT code calculated the crystal as relaxed in r²SCAN, with no atom moved, in B3LYP, which has 20% exact exchange at every range, with parameters fitted to molecules."], "in_general": "Bands and any moments are made self-consistent in the hybrid from the ground state's magnetic order, with atoms held and without spin–orbit coupling. The less a crystal screens, the more exact exchange it needs. In our tests against 125 nonmagnetic solids' measured gaps, HSE06 was mostly nearer where PBE0 gave under 5 eV, which averaged 0.5 too wide. PBE0 was nearer above. Beyond 6.5 eV both fell short. The DFT code gives the levels and the moments, and our own scripts find the band edges among them."}, "notes": ["The DFT code calculated the crystal as relaxed in r²SCAN, with no atom moved, in B3LYP, which has 20% exact exchange at every range, with parameters fitted to molecules."], "structure": {"cell": {"a": 9.327}, "sites": [["Ir", "8c", 0.25, 0.25, 0.25], ["Sb", "24g", 0, 0.1534, 0.3397]], "relaxed_in": "r²SCAN", "starting_structure": "a measured one from the Crystallography Open Database"}, "values": {"band_gap_by_B3LYP_in_eV": 0.87}, "notes_on_the_results": {"notes": ["Band gap (B3LYP): 0.87 eV, direct, at Γ. r²SCAN's own gap is 0.36 eV, and direct."]}, "run_times": {"this_calculation": ["B3LYP single point (16 atoms, 32 k-points): 24 s on 16 vCPUs (AMD EPYC).", "B3LYP single point with band energies (16 atoms, 32 k-points, bands at 1 k-point): 45 s on 16 vCPUs (AMD EPYC).", "Together these used 18 vCPU-minutes."]}}